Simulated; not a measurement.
{"formula": "CoInF5", "space_group": "C2/c", "property": "lattice thermal conductivity", "of": {"temperature_K": 600}, "method": {"name": "the phonons' Boltzmann equation with three-phonon, four-phonon and isotope scattering but none by spins, and wave-like tunnelling between branches, on forces from r²SCAN+U", "program": "The DFT code, phono3py 4.13 and FourPhonon 1.3, with our own scripts for the force constants", "known_error": "In our tests near 300 K, some in PBEsol, crystals that were too anharmonic for this method or had imaginary modes came out at 0.3 to 4 times the measured value."}, "notes": ["The crystal is taken as perfectly ordered, and any mixing of its elements on one kind of site, as in a solid solution, would usually lower the conductivity, and greatly if their masses differ widely.", "An element's sites are numbered in the order in which the structure lists them.", "Wavevectors q are in the reciprocal axes of the conventional cell.", "The remaining notes are on the crystal's structure and ground state.", "In our tests on five chlorides and bromides, the gap in r²SCAN with a U was up to 1.5 eV too narrow. We have tested no fluoride, whose gap may be several eV too narrow.", "r²SCAN+U can choose the wrong magnetic order, or give one to a crystal that really has none."], "caution": "Some of these results are doubtful; see the notes after them.", "structure": {"cell": {"a": 8.71, "b": 6.543, "c": 7.299, "beta": 113.6}, "sites": [["Co", "4a", 0, 0, 0], ["In", "4e", 0, 0.4513, 0.25], ["F", "4e", 0, 0.1237, 0.25], ["F", "8f", 0.015, 0.3152, 0.9618], ["F", "8f", 0.2469, 0.0408, 0.6348]], "relaxed_in": "r²SCAN+U (U = 2.3 eV on Co)", "starting_structure": "a calculated one from the Alexandria database"}, "values": {"conductivity_W_per_m_K": null}, "ground_state": {"method": "r²SCAN+U", "program": "dft", "energy_above_hull_meV_per_atom": 32, "magnetic_order": "antiferromagnetic"}, "notes_on_the_results": {"notes": ["The conductivity isn't settled, since at 600 K the calculated widths of its phonons are on average 21.0% of their frequencies, counting none as over 100%, and we trust this perturbation theory only up to 8%. Without four-phonon scattering, whose calculated rates are unsure once they are so high, the mean width would be 12.1%. The fitted force constants give no imaginary phonon.", "The solution itself came to 1.21 W/(m K), as a mean over directions. That and the figures below may be far off, and count as no values. In our tests, crystals that were too anharmonic mostly came out at 0.4 to 0.9 times their measured conductivities, but CuI at 4 times. The force constants were fitted to the forces in 50 randomly displaced supercells, with Born charges found by perturbation theory with PBEsol+U, on the crystal as relaxed in that, with a U of 3.32 eV on Co.", "By direction, the solution came to 1.46 W/(m K) along a, 1.01 along b and 1.05 along c, and its principal values are 1.01, 1.05 and 1.57. The lowest lies along b.", "The forces are those of the antiferromagnetic state that was calculated, at 0 K. Its spins or orbitals then have less symmetry than the crystal, so the fit averages the force constants over their domains, and misses the harmonic forces by 0.4%. Heat that the spins carry is left out, and so is their scattering of phonons. That scattering would lower the lattice's part, above all where the spins are disordered. In our test at 300 K, MnF₂, MnO and MnTe, and NiO and Fe₂O₃ with a U, came out at 0.7 to 1.4 times their measured conductivities, but Cr₂O₃ at 3.4 times.", "The heat capacity is 2.92 MJ/(m³ K). In displacements as large as classical thermal motion's, the cubic forces are 28% of the harmonic ones. The strongest bonds set that figure, which says little of a loosely held atom. Over all the modes, most of which carry little heat, the phonons' widths are on average 21.0% of their frequencies, and would be 12.1% without four-phonon scattering. Four-phonon collisions make 40% of the scattering of those that carry the heat.", "Half of the heat is carried by phonons below 64 cm⁻¹, and nine tenths below 278, in a spectrum that reaches 640. Half is carried by free paths of over 1.2 nm, in modes that hold 1.8% of the heat capacity. Half is carried by phonons that are faster than 2.6 km/s, and half by those that live longer than 0.39 ps. These medians follow whichever modes still carry the heat, so more scattering can raise them.", "By frequency, in steps of 50 cm⁻¹ from zero, the shares of the heat are 37, 29, 10, 5, 5, 5, 1, 2 and 3%, with 3% above 450. By branch, counted from the lowest at each wavevector, the first 6 carry 18, 22, 13, 8, 4 and 2%, and the other 36 together 33%.", "These are the 8 modes with the largest shares of the heat on this mesh of 490 wavevectors, each with its number of equivalent wavevectors, its frequency, speed and lifetime, and their joint share: branch 2 at q = (0, 0, 1/7), ×2, 25 cm⁻¹, 6.3 km/s, 3.9 ps, 4.6%; branch 2 at q = (0, 1/7, 1/7), ×4, 29 cm⁻¹, 5.6 km/s, 1.8 ps, 3.0%; branch 4 at q = (0, 0, 1/7), ×2, 40 cm⁻¹, 5.5 km/s, 2.4 ps, 2.2%; branch 2 at q = (1/5, 1/7, −1/7), ×4, 42 cm⁻¹, 5.6 km/s, 1.2 ps, 2.1%; branch 2 at q = (1/5, 0, −1/7), ×2, 38 cm⁻¹, 4.3 km/s, 2.6 ps, 1.7%; branch 1 at q = (1/5, 1/7, −2/7), ×4, 31 cm⁻¹, 3.8 km/s, 2.5 ps, 1.6%; branch 4 at q = (0, 1/7, 0), ×2, 43 cm⁻¹, 5.8 km/s, 1.2 ps, 1.3%; branch 1 at q = (0, 1/7, 1/7), ×4, 27 cm⁻¹, 2.6 km/s, 3.4 ps, 1.3%. The modes nearest Γ also stand for the longer waves that the mesh misses, so their shares, and those of the lowest frequencies, depend on the mesh. The four-phonon rates are sampled at random, so the lifetime and share of a mode that is scattered mostly that way can be far off.", "It would be 40% higher without four-phonon scattering, the same with one isotope of each element, and the same by relaxation times, which treat every collision as resisting the flow. Tunnelling between modes gives 58% of it, or 0.71 W/(m K), which is left out of the shares of the heat above. Our own correction for the longest sound waves, which phono3py's mesh samples poorly, gives 4% of the conductivity. In grains of 100 nm, whose walls scatter every phonon, it is 1.18 W/(m K), or 98% as much. That includes 0.71 W/(m K) of tunnelling, which was calculated again with the walls' scattering added to the modes' widths. Of the heat in those grains, tunnelling aside, half is carried below 67 cm⁻¹ and nine tenths below 283, and the lowest three branches carry 52%. With tunnelling, the conductivity within such a grain is 1.43 W/(m K) along a, 0.99 along b and 1.03 along c. Tunnelling isn't calculated again for the mean values without four-phonon scattering and with one isotope of each element, but is held at 0.71 W/(m K).", "By the fitted force constants, the lowest optical mode at Γ is 36 cm⁻¹, with 99% of its kinetic energy on F (58% on F3 and 30% on F2); and the lowest mode of the waves that double the cell, at q = (1/2, 1/2, 0), is 14 cm⁻¹, with 99% of its kinetic energy on F (55% on F3 and 25% on F1). Under 40 cm⁻¹ the fit can be off by tens of cm⁻¹, and can hide a weak instability. A mode can be low because its atoms are heavy, so these shares needn't show which atom is held most loosely.", "At 600 K its phonons are strongly damped. Heat then also shifts their frequencies, which is left out, and can change the value by a third or more.", "In its harmonic spectrum, by frozen waves, a mode at Γ or on the zone's boundary is too soft, beside the calculation's noise, to be sure of its frequency or that it's real."]}, "run_times": {"this_property": ["Drawing of randomly displaced supercells: 3 s on 4 vCPUs (AMD EPYC).", "r²SCAN+U single point, 54 runs (spin-polarised): from 26 s (112 atoms, 2 k-points) to 3.1 min (140 atoms, 2 k-points) on 16 vCPUs (AMD EPYC), summing to 80 min.", "PBEsol+U single point, 3 runs (28 atoms, spin-polarised): from 7 s (24 k-points) to 31 s (120 k-points) on 16 vCPUs (AMD EPYC), summing to 50 s.", "PBEsol+U search for the lowest filling of the orbitals (28 atoms, 8 k-points, spin-polarised, light settings): 4.1 min on 4 vCPUs (AMD EPYC).", "PBEsol+U relaxation (28 atoms, 24 k-points, spin-polarised, 5 steps): 14 s on 16 vCPUs (AMD EPYC).", "PBEsol+U single point with band energies, 2 runs (28 atoms, 120 k-points, spin-polarised): 26 s (bands at 29 k-points) and 52 s (bands at 110 k-points) on 16 vCPUs (AMD EPYC).", "PBEsol+U DFPT permittivity and Born charges with their ground state (28 atoms, 48 k-points, further k-points of its own for the field's response, spin-polarised): 6.5 min on 16 vCPUs (AMD EPYC).", "phono3py and FourPhonon, phonon Boltzmann transport with three-phonon scattering and randomly sampled four-phonon processes, after a fit of force constants to given forces (14 atoms, 490 three-phonon q-points): 6.7 min on 16 vCPUs (AMD EPYC).", "Together these used 26 vCPU-hours."]}}